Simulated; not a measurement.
{"formula": "InTa2S6", "space_group": "P-3m1", "property": "relaxed structure and formation energy", "method": {"name": "r²SCAN", "program": "dft", "known_error": "On compounds other than oxides and halides in our tests, it missed measured formation enthalpies by 0.06 eV per atom and volumes by 1.6% on average. Its competing phases and elements may have used any of our builds. Put on one zero, their energies agreed within 0.13 meV per atom in nine of ten, but about one magnetic run in fifty ended in another state."}, "notes": ["A learned potential took the relaxation's first steps, and DFT finished it. No distortion of lower symmetry was looked for, except any that an order of spins or orbitals brings, so the crystal may be unstable against one.", "The values with spin–orbit coupling rest on a further run, with no atom moved. All the others leave it out.", "The hull is built from a list of measured and predicted phases of these elements, in the same method. Most of those were relaxed by a learned potential and then loosely by DFT, which in a few left the potential's cell as it was.", "In our tests the cohesive energies of 22 transition metals missed by 0.4 eV per atom on average, and a compound carries its elements' errors in proportion.", "The states at the Fermi level are averaged over about 0.1 eV.", "A label such as In1 counts that element's sites, in the structure's order.", "The formation energy is relative to tetragonal In, bcc Ta and orthorhombic S₈.", "Our list of phases has no other structure of this formula, so none was compared."], "values": {"formation_energy_eV_per_atom": -0.969, "energy_above_hull_meV_per_atom": 54, "cohesive_energy_eV_per_atom": 4.97, "band_gap_eV": 0.0, "states_at_fermi_level_per_eV_per_atom": 0.27, "unenhanced_sommerfeld_coefficient_mJ_per_K2_per_mol_of_atoms": 0.65, "density_g_per_cm3": 5.65, "volume_Å3_per_atom": 21.85, "magnetic_order": "none", "formation_energy_with_spin_orbit_eV_per_atom": -0.966, "band_gap_with_spin_orbit_eV": 0.0, "states_at_fermi_level_with_spin_orbit_per_eV_per_atom": 0.27, "dimensions_of_bonding": 3, "is_polar": false, "nearest_neighbours_Å": {"Ta–S": 2.41, "In–S": 2.63}, "neighbours": {"In1": "6 S at 2.63 Å [InS₆ octahedron, angles 85 to 95°]", "In2": "6 S (3 at 2.63 and 3 at 2.73 Å) [InS₆ octahedron, angles 88 to 94°]", "Ta": "6 S (2 at 2.41, 2 at 2.46 and 2 at 2.48 Å) [TaS₆ octahedron, angles 83 to 98°]", "S1": "2 Ta at 2.48 Å and 1 In at 2.63 Å", "S2": "2 Ta at 2.46 Å and 1 In at 2.63 Å", "S3": "2 Ta at 2.41 Å (88° apart) and 1 In at 2.73 Å"}, "shortest_distances_of_other_pairs_Å": {"Ta–Ta": 3.35, "In–Ta": 3.69}, "lowest_mixture_of_other_formulas": [{"formula": "TaS2", "space_group": "P6_3/mmc", "share_of_atoms": 0.5, "formation_energy_eV_per_atom": -1.2, "structure_is_from": "the Materials Project"}, {"formula": "In2S3", "space_group": "I4_1/amd", "share_of_atoms": 0.278, "formation_energy_eV_per_atom": -0.767, "structure_is_from": "the Materials Project"}, {"formula": "TaS3", "space_group": "C2/m", "share_of_atoms": 0.222, "formation_energy_eV_per_atom": -0.946}], "energy_above_that_mixture_meV_per_atom": 54}, "structure": {"cell": {"a": 10.722, "c": 5.926}, "sites": [["In", "1a", 0, 0, 0], ["In", "2d", "1/3", "2/3", 0.4775], ["Ta", "6g", 0.344, 0, 0], ["S", "6i", 0.1208, 0.8792, 0.7697], ["S", "6i", 0.2135, 0.7865, 0.2417], ["S", "6i", 0.4522, 0.5478, 0.7488]], "relaxed_in": "r²SCAN", "before_relaxation": {"source": "a calculated one from the Alexandria database", "space_group": "P-3m1", "cell": {"a": 10.784, "c": 6.038}, "sites": [["In", "1a", 0, 0, 0], ["In", "2d", "1/3", "2/3", 0.4746], ["Ta", "6g", 0.3444, 0, 0], ["S", "6i", 0.1216, 0.8784, 0.773], ["S", "6i", 0.2126, 0.7874, 0.2386], ["S", "6i", 0.4534, 0.5466, 0.75]]}}, "notes_on_the_results": {"notes": ["Through its 6 S, In1 shares edges with 6 Ta. Through its 6 S, In2 shares corners with 12 Ta. Through its 6 S, Ta shares edges with 1 In and 3 Ta, and corners with 4 In.", "No lower state came from starting with parallel or opposed spins."]}, "run_times": {"relaxation_and_ground_state": ["The learned potential PET-MAD, first guess at the structure, which DFT may not use (27 atoms): 11 s on 4 vCPUs (AMD EPYC).", "r²SCAN single point, 11 runs: from 10 s (27 atoms, 72 k-points, light settings) to 43 s (27 atoms, 36 k-points, spin-polarised) on 16 vCPUs (Intel Xeon), summing to 4.3 min.", "r²SCAN relaxation (27 atoms, 84 k-points, 6 steps): 40 s on 16 vCPUs (Intel Xeon).", "r²SCAN single point with band energies (27 atoms, 112 k-points, bands at 54 k-points): 46 s on 16 vCPUs (Intel Xeon).", "r²SCAN single point with density of states (27 atoms, 36 k-points, 288-point k-mesh for the density of states): 20 s on 16 vCPUs (Intel Xeon).", "r²SCAN+SOC single point with density of states (27 atoms, 36 k-points, 288-point k-mesh for the density of states): 55 s on 16 vCPUs (Intel Xeon).", "Together these used 1.9 vCPU-hours."]}}